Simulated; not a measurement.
{"film": "amorphous In–Ga–Zn oxide (In:Ga:Zn = 2:1:3)", "defect": "one added H", "method": "Plane-wave PAW DFT in VASP 6.6.1, with the potentials In_d, Ga_d_GW, Zn, O and H, at 450 eV, in a periodic amorphous cell of about 72 metal atoms, made self-consistent at the one k-point (¼, ¼, ¼). Each run begins with a rough one in PBEsol, which in a charged cell gives a BRMIX warning, as it starts from neutral atoms. Every run is a single point at a structure that r²SCAN relaxed in our DFT code, in a cell that a learned potential had quenched. A defect's structure is a minimum from a search about one site. It needn't be the lowest there, nor its charge the stable one. The cell has one defect for about 100 O, and a uniform background cancels any charge. Its O are matched to the perfect film's by the least movement, which also names any vacant site, and a distance from the defect is from the nearest of that site and its H. r²SCAN and LAK are meta-GGAs, and HSE06 is a screened hybrid. A quadrupole coupling, as NMR sees it, is C_Q = eQV_zz/h, where V_zz is the largest principal value in size of the electric field gradient at the nucleus, with the atoms at rest and no spin. η is that tensor's asymmetry, from 0 to 1, and near 1 the sign of C_Q means little. Q is 2.85783 for ²H, −25.58 for ¹⁷O, 772 for ¹¹⁵In, 107 for ⁷¹Ga and 122 for ⁶⁷Zn, in mb (Pyykkö, Mol. Phys. 116, 1328, 2018), the last good to 8%. The cores are frozen, so their polarisation is left out. The atoms described are any H, any hydroxyl's O, the nearest metal to any H on metal and, where electrons are trapped, the nearby metal or pair of metals whose spheres gain most s electrons in r²SCAN. Beside an H, those must also match the metals that hold the electrons in our DFT code. If that leaves no O or no metal, the most changed one is added, which is that within 4 Å whose 1s level the defect moves most, up or down. In, Ga and Zn count as bonded to O within 2.65, 2.35 and 2.5 Å, and to H within 2.45, 2.2 and 2.25, and H to O within 1.3.", "film's_making": "The film is modelled by 7 cubic, periodic and stoichiometric cells of 162 atoms, with no surface and no hydrogen of their own. A learned potential cooled each from a melt, at 10 K/ps from 1,900 to 700 K, at no pressure. 3 more of this film's cells were dropped for beginning to crystallise. r²SCAN relaxed the cells to zero pressure, though a cube keeps a shear stress of about 1 GPa, and aged them: it put a vacancy (neutral, and +2) or a proton at each O, or a hydride beside each metal atom, relaxed, undid that and relaxed again, and kept any form that was over 0.04 eV lower with no O–O or metal–metal bond. A wider search can still find lower ones. A sputtered or ALD film isn't made so, and its structure may differ.", "known_errors": "Against PySCF's r²SCAN with all electrons in 11 small molecules, the gradients at In, Ga and Zn were on average 10 to 12% too small with the usual potentials, and 2 to 4% with semicore ones, which free the next s and p shells. With either they were about 4% too small at O, and 3% too large at H. In four cells of amorphous InGaZnO₄, semicore potentials raised In's by 10%, Ga's by 9% and Zn's by 4%. No value here is corrected for that. In five defects' cells with the usual potentials, a cutoff of 600 eV or four k-points moved an element's in r²SCAN by under 1% on average. No larger cell was tried, and no second code has repeated a film.", "lab_check": "Against seven measured couplings of Zn, Ga and O in crystalline oxides and hydroxides, r²SCAN's median miss was 20%, which misses our bar of 15%, LAK's 20% and HSE06's 18%. r²SCAN's were 20 to 26% too small at three Ga, 43% at the one Zn, and up to 17% too large at three O. With semicore potentials, which we tried afterwards, its median miss was 18%. We found none at In or H, or in a film.", "series": "Quadrupole couplings: added H atoms in amorphous In–Ga–Zn oxide (In:Ga:Zn = 2:1:3)", "cell": {"name": "cell 3, site 121", "atoms_with_no_defect": "In24 Ga12 Zn36 O90", "side_Å": 12.69, "film's_density_g/cm³": 6.06}, "charge": "+1", "hydrogen_is": "a hydroxyl", "atoms_within_4_Å_of_the_defect_or_described_below,_by_their_numbers_in_this_cell,_xyz_in_Å": "H 162: 0.00 0.00 0.00; O 81: 0.01 0.95 0.21; O 143: 1.57 -1.48 0.35; In 22: -0.27 1.87 -1.68; O 126: -0.95 -0.94 -2.22; In 19: 2.27 0.33 1.33; In 0: -1.09 1.24 2.23; Zn 66: 0.30 -2.65 1.16; O 94: 0.75 0.47 2.86; Zn 40: -1.57 -2.41 -1.18; O 116: -2.73 0.25 1.55; Zn 58: 0.79 -0.76 -3.04; O 121: 1.28 1.14 -2.81; O 132: -1.25 -2.24 2.28; O 89: 3.53 0.58 -0.31; Ga 32: 2.63 -2.33 -0.87; O 128: -3.20 -1.75 -0.08; Ga 30: -2.83 -1.57 1.76; O 123: 2.65 -1.29 -2.40; O 149: -0.51 -3.78 -0.21; O 152: -1.94 1.54 -2.93; O 125: -0.01 3.82 -1.18", "nuclei": [{"nucleus": "²H of atom 162", "is": "a hydroxyl's H", "neighbours_(and_how_many_O_each_metal_has)": "nearest O at 0.973 and 2.18 Å; its O has In at 2.12 Å (4 O), In at 2.32 Å (5 O), In at 2.60 Å (6 O)", "C_Q_MHz": {"r²SCAN": 0.28, "LAK": 0.28, "HSE06": 0.282}, "η": {"r²SCAN": 0.06, "LAK": 0.06, "HSE06": 0.06}}, {"nucleus": "¹⁷O of atom 81", "is": "a hydroxyl's O", "neighbours_(and_how_many_O_each_metal_has)": "In at 2.12 Å (4 O), In at 2.32 Å (5 O), In at 2.60 Å (6 O); H at 0.973 Å", "from_the_defect_Å": 0.97, "in_the_perfect_film": "In at 2.04 Å (4 O), In at 2.13 Å (5 O), In at 2.18 Å (6 O)", "moved_from_there_Å": 0.24, "in_the_perfect_film_in_r²SCAN": {"C_Q_MHz": 5.09, "η": 0.58}, "C_Q_MHz": {"r²SCAN": -5.81, "LAK": -6.1, "HSE06": -5.8}, "η": {"r²SCAN": 0.79, "LAK": 0.67, "HSE06": 0.85}}, {"nucleus": "¹¹⁵In of atom 22", "is": "the most changed metal within 4 Å", "neighbours": "O at 2.03, 2.05, 2.11 and 2.12 Å; nearest metal Zn at 3.15 Å", "from_the_defect_Å": 2.53, "in_the_perfect_film": "O at 2.04, 2.07, 2.07 and 2.17 Å; nearest metal Zn at 3.10 Å", "moved_from_there_Å": 0.21, "in_the_perfect_film_in_r²SCAN": {"C_Q_MHz": 184, "η": 0.59}, "C_Q_MHz": {"r²SCAN": -159, "LAK": -158, "HSE06": -172}, "η": {"r²SCAN": 0.63, "LAK": 0.64, "HSE06": 0.63}}], "other_atoms_within_4_Å": {"columns": "the atom (and its neighbours), its distance from the defect in Å, C_Q in MHz in the perfect film in r²SCAN, the same here in r²SCAN, LAK and HSE06, and η here in r²SCAN", "rows": ["O 143 (InGaZn, was In2GaZn) 2.18 -3.23 4.29 4.01 4.49 0.72", "O 126 (GaZn2) 2.60 4.27 4.22 3.92 4.38 0.25", "In 19 (6 O) 2.65 211 341 339 359 0.24", "In 0 (5 O) 2.77 -177 239 239 253 0.84", "Zn 66 (4 O) 2.91 38.3 32.1 32.6 32.3 0.22", "O 94 (In3Zn) 2.99 4.22 4.26 3.91 4.54 0.80", "Zn 40 (4 O) 3.11 17.3 17.2 17.6 17.7 0.87", "O 116 (In2Ga) 3.14 5.53 5.48 5.05 5.75 0.51", "Zn 58 (4 O) 3.23 26.5 26.6 27.0 27.0 0.55", "O 121 (In2Zn2) 3.29 -2.54 -2.83 -2.60 -3.10 0.23", "O 132 (InGaZn) 3.43 4.67 4.55 4.23 4.76 0.80", "O 89 (In2Zn) 3.60 4.57 4.62 4.47 4.75 0.61", "Ga 32 (4 O) 3.62 -14.0 12.5 12.4 12.9 0.57", "O 128 (In2GaZn) 3.65 1.39 1.35 1.28 1.43 0.25", "Ga 30 (4 O) 3.68 -12.9 11.6 11.8 12.2 1.00", "O 123 (In2GaZn) 3.80 -1.70 -1.52 -1.43 -1.62 0.54", "O 149 (Zn4) 3.82 2.50 2.43 2.34 2.51 0.53", "O 152 (InGaZn2) 3.84 -2.53 -2.67 -2.57 -2.82 0.94", "O 125 (In2Zn2) 4.00 3.20 3.53 3.28 3.73 0.59"]}, "run_times": ["r²SCAN ground state, with core levels and field gradients, in VASP, 2 runs (162 to 163 atoms): 523 to 637 s each on 16 vCPUs (AMD EPYC, Intel Xeon).", "LAK ground state, with core levels and field gradients, in VASP (163 atoms): 573 s on 16 vCPUs (Intel Xeon).", "HSE06 ground state, with core levels and field gradients, in VASP (163 atoms): 2,722 s on 16 vCPUs (Intel Xeon)."]}